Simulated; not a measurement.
{"material": "amorphous SiO₂/largely crystalline HfO₂ with an oxide layer of 75% Ti and 25% Lu", "family": "dipole layers between amorphous silica and largely crystalline hafnia", "design": {"dopant": "Ti", "codopant": "Lu", "share": 25}, "added_cations_1e14_per_cm2": {"Lu": 1.81, "Ti": 5.44}, "method": "Learned potentials made this structure. NEP89 quenched the two films, and PET-MAD relaxed them, and then, with every mass set to 25 u, melted the middle of the stack at 5000 K, held it at 3200 K for 4.5 ps, cooled it to 1400 K in 9 ps and then to 100 K, and relaxed it. r²SCAN at 500 eV (PAW, Γ point, dipole correction) then relaxed it for up to 12 steps, towards 0.12 eV/Å. Atoms tagged 0 stayed where the potentials put them, and those tagged 2 moved as one body. The undoped stacks' and crystalline oxides' values were calculated beforehand in the DFT code, with the same PAW files. A threshold shift is the vacuum step of a blank, which is the same stack with a layer of HfO₂, less this stack's.", "check_against_measurements": "This method missed its check: for six elements, differences between mean shifts were 0.32 V off, where 0.25 was allowed and predicting no change gives 0.44. That supports a large change's direction, and not its size. The other quantities are unchecked. No measured shift was compared for Lu. Measured with Ti alone, in other stacks: about +0.25 V for 1 nm of its oxide (Maeng et al., Applied Physics Letters 96, 082905, 2010).", "limits": "There is no silicon channel, gate metal or fixed charge, and the layer was put at the interface by hand. The potentials have no explicit long-range electrostatics. PET-MAD's energies favour large dipoles more than r²SCAN's do, so it probably exaggerates differences between layers. The slab's free faces can set its gap. The melt's height is fixed by an assumed volume for each oxide, which the added thickness mostly repeats.", "note": "This is one small glass. Its step scatters from glass to glass by 0.6 to 1.2 V, depending on the layer, so only the mean of many is a prediction. A state's shares are as the DFT code divides it among the atoms, and another division would give other shares.", "zero_of_the_shifts": "The blank only adds HfO₂ to HfO₂, which should shift nothing, yet its vacuum step lies 0.26 ± 0.05 V from that of the stack with no layer, for an unknown cause. So the zero of these shifts is unsure by about that much, and those from the blank were mostly more negative than the measured ones. This layer's mean shift is negative from the blank and positive from the stack with no layer, so the calculation doesn't show which way it moves a threshold.", "threshold_shift_of_all_cells_V": {"mean": -0.099, "standard_error": 0.064, "cells": 126, "mean_from_the_stack_with_no_layer": 0.167}, "r2SCAN": {"vacuum_step_hafnia_less_silica_eV": -1.517, "slab_gap_eV": 2.984, "highest_filled_state_shares": {"Si": 0.0, "O": 0.95, "Hf": 0.04, "Ti": 0.0, "Lu": 0.0}, "lowest_empty_state_shares": {"Si": 0.01, "O": 0.17, "Hf": 0.01, "Ti": 0.81, "Lu": 0.0}, "threshold_shift_V": -0.505, "largest_force_left_eV_per_angstrom": 0.091, "dopants": {"Lu": {"effective_coordination_number": 4.64, "oxygen_bond_angstrom": 2.178, "share_of_its_oxygens_on_Si": 0.56, "share_of_its_oxygens_on_Hf": 0.33}, "Ti": {"effective_coordination_number": 4.13, "oxygen_bond_angstrom": 1.865, "share_of_its_oxygens_on_Si": 0.35, "share_of_its_oxygens_on_Hf": 0.4}}, "Si_O_Si_bridges": 42, "oxygens_on_one_Si": 12, "O_O_bonds": 0}, "structure_from_the_learned_potentials": {"cell_angstrom": [10.5, 10.5, 29.0], "elements": "Si O Si O Si O Si Si O O O Si O Si O O O Si O O O O Si O Si O O O O Si O O O O O O Si Si Si Si Si O O O O O Si O O O O O O O O O Si O O O Si Si O O O Si O Si O O Si Si O O Hf Hf O O Hf O Hf O O O O Hf Hf O Hf O Hf O O Hf O O O O O Hf O Hf O O O O Hf O O O O Hf O O Hf O O Hf Hf O O Hf O Hf Hf O Hf O O O Hf O O O Hf O O O O O O Hf Hf O O O O O O O Ti O O Ti O Ti O Lu Ti Ti O O Ti O O Lu O", "tags": "01010000111111011111110110011001001011101000011110000010000101001101001012122112212112211222111221112121111122121111221112221212122122122212122211111111111111111111111", "positions_angstrom": [[3.743, 9.258, 7.389], [3.089, 0.1, 12.514], [0.996, 9.025, 6.548], [2.81, 3.504, 10.482], [5.669, 6.847, 7.555], [3.729, 0.395, 7.603], [1.188, 6.043, 6.228], [9.689, 3.949, 5.997], [8.376, 9.137, 12.838], [2.12, 8.013, 12.516], [6.727, 10.332, 18.059], [8.758, 1.117, 9.482], [1.525, 7.225, 10.031], [1.4, 4.084, 11.063], [6.398, 7.084, 8.98], [4.692, 6.244, 12.308], [5.203, 0.364, 13.895], [5.793, 5.177, 11.735], [0.357, 4.458, 9.89], [9.135, 10.334, 10.485], [4.667, 1.633, 11.234], [3.019, 10.273, 15.406], [3.985, 4.706, 6.35], [9.056, 1.742, 13.028], [4.667, 10.447, 15.456], [5.349, 4.508, 5.424], [6.988, 3.467, 7.258], [8.893, 2.386, 10.466], [5.329, 9.14, 16.122], [10.188, 5.199, 8.663], [9.614, 4.097, 7.624], [0.841, 9.982, 13.624], [8.946, 6.193, 8.947], [3.477, 3.138, 6.588], [1.439, 5.489, 11.94], [4.702, 2.614, 8.67], [4.225, 1.201, 12.786], [9.017, 8.941, 11.348], [4.325, 2.899, 10.25], [4.295, 1.884, 7.285], [9.528, 2.774, 11.927], [2.595, 9.152, 6.24], [4.532, 5.652, 7.6], [8.241, 4.316, 5.292], [0.747, 9.041, 8.158], [5.304, 4.129, 10.661], [1.176, 7.055, 11.599], [7.98, 8.172, 10.428], [10.188, 7.805, 11.656], [8.18, 1.117, 6.253], [0.695, 7.567, 5.881], [9.844, 1.242, 8.263], [0.072, 10.287, 6.06], [0.232, 5.026, 5.411], [1.489, 9.737, 10.71], [2.716, 5.594, 5.825], [6.854, 4.629, 6.106], [5.634, 1.477, 6.473], [7.288, 1.22, 8.664], [9.077, 4.35, 12.148], [9.772, 1.103, 6.611], [8.127, 8.163, 14.173], [5.046, 8.304, 7.053], [3.22, 8.6, 8.782], [7.169, 5.856, 11.143], [7.687, 6.733, 9.841], [6.85, 6.189, 6.616], [1.729, 8.714, 9.428], [0.929, 5.877, 7.839], [10.278, 2.436, 5.813], [1.847, 9.627, 12.352], [7.044, 1.832, 7.168], [6.759, 3.08, 18.053], [3.108, 3.163, 21.696], [5.443, 1.444, 18.39], [1.859, 6.655, 23.282], [5.962, 4.909, 23.706], [8.184, 9.226, 15.327], [2.794, 10.107, 19.555], [0.712, 4.906, 23.708], [1.86, 3.157, 23.282], [4.202, 1.477, 20.048], [8.357, 3.156, 21.696], [6.925, 1.445, 19.948], [6.823, 7.143, 13.979], [9.771, 8.405, 22.178], [7.109, 3.157, 23.282], [3.956, 6.318, 17.708], [2.823, 3.158, 19.542], [0.715, 8.406, 23.702], [4.522, 8.409, 22.178], [5.636, 10.159, 21.892], [4.31, 4.998, 20.011], [5.605, 4.906, 18.252], [1.34, 3.145, 18.019], [0.714, 1.407, 23.705], [8.356, 6.66, 21.695], [9.528, 1.465, 19.986], [1.707, 8.262, 19.55], [5.596, 8.659, 18.119], [3.155, 4.91, 23.654], [8.02, 6.778, 19.567], [0.385, 6.654, 21.892], [9.237, 6.894, 14.276], [4.261, 8.287, 19.884], [0.423, 8.417, 16.123], [8.078, 10.233, 19.618], [1.706, 1.356, 19.716], [0.387, 3.157, 21.892], [3.106, 10.156, 21.694], [1.469, 5.95, 14.889], [9.772, 4.905, 22.179], [1.749, 4.983, 19.71], [9.523, 4.82, 19.997], [0.26, 1.355, 18.229], [4.19, 10.23, 18.213], [8.406, 1.411, 23.654], [1.858, 10.156, 23.279], [0.134, 8.502, 18.286], [9.454, 10.166, 18.131], [4.997, 1.352, 16.268], [9.772, 1.408, 22.178], [5.964, 1.407, 23.707], [7.108, 6.658, 23.281], [8.082, 3.112, 19.65], [3.156, 8.407, 23.652], [2.969, 6.6, 19.533], [3.156, 1.409, 23.647], [9.497, 8.458, 20.064], [8.403, 4.908, 23.65], [4.522, 4.908, 22.179], [7.023, 4.938, 19.725], [8.407, 8.408, 23.654], [8.356, 10.159, 21.697], [0.18, 4.811, 18.323], [5.636, 3.158, 21.894], [3.107, 6.658, 21.695], [5.965, 8.41, 23.705], [7.568, 2.173, 15.628], [0.383, 10.156, 21.892], [6.977, 8.518, 19.77], [4.524, 1.407, 22.176], [7.11, 10.158, 23.283], [5.635, 6.659, 21.891], [1.404, 6.323, 17.378], [0.136, 0.922, 15.977], [9.279, 3.056, 17.943], [4.201, 4.964, 15.171], [3.823, 7.36, 14.93], [8.5, 4.234, 14.622], [1.245, 10.034, 15.508], [0.675, 2.886, 11.873], [9.793, 4.958, 16.441], [3.006, 6.129, 15.99], [3.985, 2.579, 13.549], [8.092, 3.699, 16.423], [6.3, 4.603, 13.217], [5.42, 3.068, 14.992], [0.066, 6.499, 15.765], [8.199, 5.308, 13.382], [9.47, 6.804, 18.13], [4.221, 3.25, 18.095], [5.076, 6.369, 14.098], [6.507, 6.787, 18.074], [6.522, 4.67, 16.288], [8.816, 0.686, 14.764], [1.473, 10.165, 17.851]]}, "structure_after_r2SCAN": {"cell_angstrom": [10.5, 10.5, 29.0], "elements": "Si O Si O Si O Si Si O O O Si O Si O O O Si O O O O Si O Si O O O O Si O O O O O O Si Si Si Si Si O O O O O Si O O O O O O O O O Si O O O Si Si O O O Si O Si O O Si Si O O Hf Hf O O Hf O Hf O O O O Hf Hf O Hf O Hf O O Hf O O O O O Hf O Hf O O O O Hf O O O O Hf O O Hf O O Hf Hf O O Hf O Hf Hf O Hf O O O Hf O O O Hf O O O O O O Hf Hf O O O O O O O Ti O O Ti O Ti O Lu Ti Ti O O Ti O O Lu O", "tags": "01010000111111011111110110011001001011101000011110000010000101001101001012122112212112211222111221112121111122121111221112221212122122122212122211111111111111111111111", "positions_angstrom": [[3.743, 9.258, 7.389], [3.168, 0.232, 12.365], [0.996, 9.025, 6.548], [2.885, 3.606, 10.519], [5.669, 6.847, 7.555], [3.729, 0.395, 7.603], [1.188, 6.043, 6.228], [9.689, 3.949, 5.997], [8.375, 9.282, 12.734], [2.153, 8.155, 12.463], [6.894, 10.652, 17.796], [8.76, 1.182, 9.469], [1.522, 7.271, 10.029], [1.455, 4.176, 11.067], [6.398, 7.084, 8.98], [4.734, 6.353, 12.186], [5.336, 0.42, 13.691], [5.846, 5.283, 11.655], [0.423, 4.498, 9.872], [9.184, 10.453, 10.483], [4.803, 1.737, 11.16], [3.157, 10.521, 15.2], [3.985, 4.706, 6.35], [9.019, 1.915, 12.927], [4.802, 10.636, 15.255], [5.349, 4.508, 5.424], [6.988, 3.467, 7.258], [8.916, 2.505, 10.373], [5.452, 9.337, 15.929], [10.188, 5.199, 8.663], [9.614, 4.097, 7.624], [0.9, 10.215, 13.475], [8.946, 6.193, 8.947], [3.477, 3.138, 6.588], [1.466, 5.582, 11.942], [4.702, 2.614, 8.67], [4.336, 1.295, 12.676], [9.059, 9.041, 11.28], [4.385, 2.998, 10.223], [4.295, 1.884, 7.285], [9.553, 2.911, 11.824], [2.595, 9.152, 6.24], [4.532, 5.652, 7.6], [8.241, 4.316, 5.292], [0.747, 9.041, 8.158], [5.396, 4.23, 10.569], [1.2, 7.151, 11.603], [8.076, 8.286, 10.283], [10.207, 7.896, 11.643], [8.18, 1.117, 6.253], [0.695, 7.567, 5.881], [9.844, 1.242, 8.263], [0.072, 10.287, 6.06], [0.232, 5.026, 5.411], [1.513, 9.828, 10.629], [2.716, 5.594, 5.825], [6.854, 4.629, 6.106], [5.634, 1.477, 6.473], [7.288, 1.22, 8.664], [9.112, 4.503, 11.964], [9.772, 1.103, 6.611], [8.163, 8.343, 14.075], [5.046, 8.304, 7.053], [3.22, 8.6, 8.782], [7.224, 6.015, 11.146], [7.727, 6.822, 9.802], [6.85, 6.189, 6.616], [1.736, 8.744, 9.411], [0.929, 5.877, 7.839], [10.278, 2.436, 5.813], [1.911, 9.772, 12.25], [7.044, 1.832, 7.168], [6.91, 3.44, 17.802], [3.298, 3.529, 21.408], [5.628, 1.768, 18.121], [2.049, 7.02, 22.995], [6.152, 5.275, 23.419], [8.264, 9.39, 15.243], [2.958, 10.461, 19.288], [0.903, 5.271, 23.421], [2.05, 3.523, 22.995], [4.39, 1.861, 19.761], [8.547, 3.522, 21.409], [7.105, 1.787, 19.672], [6.881, 7.322, 13.843], [9.961, 8.771, 21.891], [7.299, 3.523, 22.995], [4.133, 6.689, 17.464], [3.026, 3.514, 19.241], [0.905, 8.771, 23.415], [4.712, 8.775, 21.89], [5.826, 10.524, 21.605], [4.487, 5.33, 19.718], [5.778, 5.27, 17.981], [1.523, 3.498, 17.732], [0.905, 1.773, 23.418], [8.546, 7.026, 21.408], [9.712, 1.82, 19.715], [1.892, 8.621, 19.279], [5.763, 8.964, 17.912], [3.346, 5.276, 23.367], [8.212, 7.118, 19.283], [0.575, 7.019, 21.605], [9.286, 7.095, 14.141], [4.441, 8.622, 19.632], [0.549, 8.76, 15.903], [8.252, 10.579, 19.34], [1.895, 1.718, 19.427], [0.577, 3.523, 21.605], [3.296, 10.522, 21.407], [1.553, 6.282, 14.704], [9.962, 5.271, 21.892], [1.929, 5.318, 19.454], [9.693, 5.194, 19.713], [0.429, 1.718, 17.959], [4.365, 10.562, 17.98], [8.596, 1.776, 23.366], [2.048, 10.521, 22.992], [0.303, 8.871, 18.036], [9.617, 10.527, 17.852], [5.165, 1.546, 16.03], [9.962, 1.774, 21.891], [6.154, 1.773, 23.42], [7.298, 7.024, 22.994], [8.246, 3.459, 19.381], [3.347, 8.773, 23.365], [3.123, 6.95, 19.268], [3.346, 1.775, 23.36], [9.68, 8.82, 19.786], [8.593, 5.274, 23.363], [4.712, 5.274, 21.892], [7.202, 5.287, 19.449], [8.597, 8.774, 23.367], [8.546, 10.525, 21.41], [0.363, 5.138, 18.07], [5.826, 3.524, 21.606], [3.297, 7.024, 21.408], [6.155, 8.776, 23.418], [7.634, 2.456, 15.455], [0.573, 10.522, 21.605], [7.164, 8.853, 19.523], [4.714, 1.773, 21.889], [7.3, 10.524, 22.996], [5.826, 7.025, 21.604], [1.566, 6.67, 17.182], [0.242, 1.265, 15.749], [9.443, 3.371, 17.681], [4.233, 5.219, 15.02], [3.922, 7.623, 14.717], [8.731, 4.407, 14.406], [1.37, 10.367, 15.32], [0.701, 2.978, 11.857], [9.918, 5.293, 16.23], [3.079, 6.44, 15.799], [4.093, 2.666, 13.462], [8.222, 3.992, 16.182], [6.373, 4.743, 13.136], [5.46, 3.35, 14.892], [0.143, 6.844, 15.578], [8.288, 5.486, 13.207], [9.642, 7.185, 17.827], [4.39, 3.589, 17.745], [5.153, 6.566, 13.955], [6.709, 7.122, 17.807], [6.669, 5.019, 16.006], [8.855, 0.886, 14.674], [1.636, 10.518, 17.578]]}, "run_times": ["melt and quench of 2 cells with the learned potential PET-MAD, 64 runs (167 atoms): 2,076 to 5,847 s each on 4 vCPUs (AMD EPYC, Intel Xeon).", "r²SCAN relaxation, 128 runs (167 atoms): 122 to 1,165 s each on 16 vCPUs (AMD EPYC, Intel Xeon).", "HSE06 single point, 4 runs (167 atoms): 754 to 1,381 s each on 16 vCPUs (Intel Xeon)."]}